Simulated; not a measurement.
{"material": "ZrO2 with C on 12.5% of the cation sites, stress-free", "series": ["ZrO2 with 4 X on cation sites, in a cell of 32 formula units, stress-free: the element X changes", "Fluorite oxides with 4 C on cation sites, in a cell of 32 formula units, stress-free: the host changes", "ZrO2 with n C on cation sites, in a cell of 32 formula units, stress-free: the number n changes"], "method": "Plane-wave PAW DFT in our DFT code, with static nuclei, in a neutral periodic cell of 32 formula units, Zr28C4O64. Structures were searched with the learned potential PET-MAD, which also proposed the steps, and relaxed on r²SCAN+rVV10's forces at the k-point (¼, ¼, ¼). Values in r²SCAN, PBEsol and LDA are each relaxed again in that functional, on its own lattice, and HSE06's are single points on the r²SCAN+rVV10 structures. Energies, gaps and charges are taken on four k-points that include Γ, after a search for lower electronic states, which also tries spin in the main method, and in the others if the gap is narrow. A gap is between the last filled and the first empty level there, a defect's included. The smooth cutoff is centred at 570 eV, or 510 eV in HSE06. The cell's edges are free and its angles held, but for the monoclinic phase's own. The polar phase's long axis is a, its polar and spacer layers alternate along b, and its polar axis is c. Space groups are those of the pure oxides. Each phase was tested for a plateau by relaxing its atoms further, towards 0.001 eV/Å, and then its cell if they moved, and any fall of over 0.5 meV per formula unit was kept. The cations are in one fixed quasi-random arrangement. Coordinations are Hoppe's effective ones, with their weighted bond lengths. The search for the tetragonal phase leans against forms in which Hf and Zr lose their eighth bond, and of two searches for a sevenfold phase, one that keeps it whole is preferred to one that half collapses. Two cells' levels are lined up by the mean electrostatic potential at their O atoms. There is no vibrational, surface or interface energy.", "known_errors": ["The checks against measurements give mean differences, for r²SCAN+rVV10 unless another method is named. Our marks were set beforehand. A value's is in brackets, and changes between compositions or stresses have to be within 50% of their size, with 80% going the right way.", "The polar phase's lattice constants, against measured ones of HfO2 with Ce, Y or Zr and of ZrO2: 0.6% off on 16 values (mark 1%). This met our marks.", "The HSE06 gap, against a film of Hf0.5Zr0.5O2: 6% too high on 1 value (mark 10%). This met our marks.", "The tetragonal phase's energy over the monoclinic's at 0 K, against the heats of that change in hot HfO2 and ZrO2: 28% too high on 2 values (mark 30%); the change is 98% off. This missed our marks.", "Whether the dopants with which one lab found a high remanent polarisation (Y, La, Sr, Ba, Nd, Sm and Er) favour polar over monoclinic HfO2, at 6.25%, more than those with a low one (Al, Ga, In, Mg, Co and Ni): 42 of 42 pairs go the right way. This met our marks. The order within either group wasn't tested.", "Which way HfO2's phases move with more Y, Sr, Ba, Mg or Ce, against experiment: 5 of 6 go the right way. This met our marks. The wrong one is Mg's.", "Other dopants weren't checked, nor the effects of vacancies or strain.", "VASP's r²SCAN+rVV10 differs by 6% on 23 energies (of 36 meV per formula unit on average).", "In undoped crystals, on 33 energies (of 47 meV per formula unit on average), the differences from the RPA are 6% for r²SCAN+rVV10, 33% for r²SCAN, 13% for PBEsol, 35% for LDA and 50% for HSE06.", "A doped cell's stress-free phases are searched twice, the second time harder. So a lower form may remain.", "Another quasi-random arrangement of the dopants changed 84 energies between phases by 24% on average, and 28 meV per formula unit at most."], "energy_over_the_monoclinic_phase_meV_per_formula_unit": {"antipolar orthorhombic (Pbca)": {"r²SCAN+rVV10": 48.4, "r²SCAN": 65.4, "PBEsol": 68.5, "LDA": 56.9, "HSE06": 84.8, "methods_agree_on_the_sign": "yes"}}, "lowest_of_these": {"r²SCAN+rVV10": "monoclinic", "r²SCAN": "monoclinic", "PBEsol": "monoclinic", "LDA": "monoclinic", "HSE06": "monoclinic", "note": "In r²SCAN+rVV10 a cell that isn't counted as its phase lies lower still: the polar start's end and the tetragonal start's end."}, "r²SCAN+rVV10_over_the_polar_phase_in_two_other_quasi_random_arrangements_searched_once_meV_per_formula_unit": ["no polar phase was found", "no polar phase was found"], "phases": {"polar orthorhombic (Pca2₁)": {"search": "PET-MAD relaxed 27 starts, of which 0 kept this phase, and r²SCAN+rVV10 refined 2.", "not_found": "In r²SCAN+rVV10 it relaxed to a structure nearer to the tetragonal phase. It ended 0.45 Å rms from the pure tetragonal phase, with 12 atoms over 0.7 Å from its sites, and 18% of the way to the monoclinic phase. That end lies at -15.5 meV per formula unit from the monoclinic phase."}, "monoclinic (P2₁/c)": {"search": "PET-MAD relaxed 51 starts, of which 49 kept this phase, and r²SCAN+rVV10 refined 2.", "r²SCAN+rVV10": {"a_b_c_A": [5.345, 5.202, 5.15], "angles_deg": [90.0, 90.0, 98.7], "volume_per_cation_site_A3": 35.39, "by_element": {"C": {"coordination": 3.0, "bond_A": 1.285, "bader_charge_e": 2.38}, "Zr": {"coordination": 6.4, "bond_A": 2.131, "bader_charge_e": 2.67}, "O": {"coordination": 2.8, "bond_A": 1.963, "bader_charge_e": -1.32}}}, "r²SCAN": {"a_b_c_A": [5.361, 5.223, 5.164], "angles_deg": [90.0, 90.0, 98.8]}, "PBEsol": {"a_b_c_A": [5.335, 5.202, 5.145], "angles_deg": [90.0, 90.0, 99.1]}, "LDA": {"a_b_c_A": [5.29, 5.155, 5.103], "angles_deg": [90.0, 90.0, 99.1]}, "gap_eV": {"r²SCAN+rVV10": 3.17, "r²SCAN": 3.24, "PBEsol": 2.75, "LDA": 2.64, "HSE06": 4.21}}, "antipolar orthorhombic (Pbca)": {"search": "PET-MAD relaxed 43 starts, of which 16 kept this phase, and r²SCAN+rVV10 refined 2.", "r²SCAN+rVV10": {"a_b_c_A": [5.288, 5.026, 5.124], "volume_per_cation_site_A3": 34.04, "by_element": {"C": {"coordination": 2.9, "bond_A": 1.285, "bader_charge_e": 2.37}, "Zr": {"coordination": 6.2, "bond_A": 2.128, "bader_charge_e": 2.67}, "O": {"coordination": 2.7, "bond_A": 1.961, "bader_charge_e": -1.32}}}, "r²SCAN": {"a_b_c_A": [5.304, 5.043, 5.141]}, "PBEsol": {"a_b_c_A": [5.281, 5.019, 5.115]}, "LDA": {"a_b_c_A": [5.233, 4.98, 5.069]}, "gap_eV": {"r²SCAN+rVV10": 3.63, "r²SCAN": 3.66, "PBEsol": 3.15, "LDA": 3.09, "HSE06": 4.74}}, "tetragonal (P4₂/nmc)": {"search": "PET-MAD relaxed 27 starts, of which 0 kept this phase, and r²SCAN+rVV10 refined 2.", "not_found": "In r²SCAN+rVV10 it distorted past our own limits for counting it as that phase. It ended 0.47 Å rms from the pure tetragonal phase, with 13 atoms over 0.7 Å from its sites, and 13% of the way to the monoclinic phase. That end lies at -3.3 meV per formula unit from the monoclinic phase."}, "non-polar orthorhombic (Pbcn)": {"search": "PET-MAD relaxed 27 starts, of which 0 kept this phase, and r²SCAN+rVV10 refined 2.", "not_found": "In r²SCAN+rVV10 it relaxed to a structure nearer to the tetragonal phase. It ended 0.44 Å rms from the pure tetragonal phase, with 8 atoms over 0.7 Å from its sites, and 22% of the way to the Pbcn phase. That end lies at +7.6 meV per formula unit from the monoclinic phase."}}, "r²SCAN+rVV10_structure_of_the_polar_start's_end": {"cell_A": [[10.487, 0.0, 0.0], [0.0, 10.157, 0.0], [0.0, 0.0, 10.208]], "fractional_positions": {"C": "0.0568 0.8881 0.9660; 0.3024 0.4877 0.3425; 0.4812 0.4251 0.5789; 0.5290 0.8014 0.8244", "Zr": "0.0030 0.0191 0.4985; 0.9866 0.2358 0.2337; 0.9877 0.2639 0.7683; 0.0118 0.5000 0.0200; 0.0131 0.5017 0.4901; 0.9877 0.7516 0.2595; 0.9975 0.7393 0.7431; 0.2537 0.0292 0.2609; 0.2525 0.0125 0.7545; 0.2246 0.2359 0.0029; 0.2519 0.2525 0.5302; 0.2424 0.5048 0.7670; 0.2581 0.7287 0.0294; 0.2285 0.7707 0.4949; 0.4952 0.0084 0.0408; 0.4897 0.9855 0.5321; 0.5086 0.2579 0.2875; 0.4810 0.2522 0.8003; 0.5046 0.5140 0.0074; 0.5001 0.7357 0.2819; 0.7398 0.9938 0.2780; 0.7605 0.0077 0.7781; 0.7336 0.2380 0.0334; 0.7418 0.2281 0.5228; 0.7533 0.4965 0.2577; 0.7541 0.5072 0.7535; 0.7549 0.7536 0.0201; 0.7574 0.7332 0.5121", "O": "0.1329 0.1165 0.1379; 0.1050 0.1602 0.3852; 0.1529 0.1091 0.6181; 0.1140 0.1387 0.8645; 0.1036 0.3593 0.1258; 0.2092 0.4306 0.4069; 0.0904 0.3662 0.6185; 0.1396 0.3840 0.8866; 0.1403 0.6350 0.1439; 0.0899 0.6598 0.4030; 0.1656 0.6326 0.6383; 0.1003 0.6351 0.8872; 0.0734 0.8677 0.0859; 0.1365 0.8979 0.3591; 0.0869 0.8706 0.6179; 0.1615 0.8799 0.8926; 0.3847 0.1545 0.1498; 0.3558 0.1273 0.4038; 0.4024 0.1190 0.6557; 0.3533 0.1037 0.9018; 0.3622 0.4216 0.2567; 0.4380 0.3578 0.4800; 0.3124 0.3266 0.7091; 0.3921 0.3522 0.9522; 0.4124 0.6512 0.1266; 0.3337 0.6066 0.3733; 0.4268 0.5245 0.6233; 0.3478 0.5995 0.8980; 0.3305 0.9023 0.1225; 0.3872 0.8623 0.3907; 0.3350 0.8790 0.6292; 0.4352 0.8562 0.8884; 0.6224 0.1228 0.1637; 0.5955 0.1170 0.4082; 0.6458 0.1021 0.6509; 0.5905 0.1440 0.9164; 0.5908 0.3715 0.1379; 0.6771 0.3486 0.3711; 0.5783 0.3680 0.6378; 0.6300 0.4086 0.8816; 0.6549 0.6097 0.1101; 0.6239 0.6209 0.3655; 0.6657 0.6206 0.6305; 0.5809 0.6971 0.8758; 0.5850 0.8775 0.1737; 0.6372 0.8747 0.4375; 0.5718 0.8568 0.7212; 0.6895 0.9263 0.9459; 0.8558 0.1207 0.1448; 0.8532 0.1250 0.3925; 0.9000 0.1177 0.6404; 0.8371 0.1679 0.8753; 0.8529 0.3753 0.1177; 0.9315 0.3852 0.3586; 0.8321 0.3658 0.6313; 0.9070 0.4168 0.8665; 0.8971 0.6259 0.1269; 0.8607 0.6228 0.3756; 0.9119 0.6115 0.6250; 0.8390 0.6619 0.8661; 0.8314 0.8554 0.1735; 0.8938 0.8760 0.4057; 0.8352 0.8566 0.6705; 0.9504 0.8930 0.9073"}}, "run_times": ["one phase's search with PET-MAD, and its r²SCAN+rVV10 relaxations in our DFT code, 20 runs (96 atoms): 229 to 842 s each on 8 vCPUs (AMD EPYC).", "tighter r²SCAN+rVV10 relaxations of the phases in our DFT code, 4 runs (96 atoms): 50 to 59 s each on 8 vCPUs (AMD EPYC).", "r²SCAN+rVV10 single points in our DFT code, with a search for lower electronic states and Bader charges (96 atoms): 414 s on 16 vCPUs (AMD EPYC).", "the phases, bands and saddle relaxed again in r²SCAN, in our DFT code, with steps from PET-MAD (96 atoms): 123 s on 8 vCPUs (AMD EPYC).", "tighter r²SCAN relaxations of the phases in our DFT code (96 atoms): 136 s on 8 vCPUs (Intel Xeon).", "r²SCAN single points in our DFT code, with a search for lower electronic states (96 atoms): 70 s on 16 vCPUs (AMD EPYC).", "the phases, bands and saddle relaxed again in PBEsol, in our DFT code, with steps from PET-MAD (96 atoms): 98 s on 8 vCPUs (AMD EPYC).", "tighter PBEsol relaxations of the phases in our DFT code (96 atoms): 161 s on 8 vCPUs (Intel Xeon).", "PBEsol single points in our DFT code, with a search for lower electronic states (96 atoms): 28 s on 16 vCPUs (Intel Xeon).", "the phases, bands and saddle relaxed again in LDA, in our DFT code, with steps from PET-MAD (96 atoms): 109 s on 8 vCPUs (AMD EPYC).", "tighter LDA relaxations of the phases in our DFT code (96 atoms): 184 s on 8 vCPUs (Intel Xeon).", "LDA single points in our DFT code, with a search for lower electronic states (96 atoms): 69 s on 16 vCPUs (Intel Xeon).", "HSE06 single points in our DFT code, with a search for lower electronic states (96 atoms): 28 s on one H200."]}